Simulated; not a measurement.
{"formula": "Sr7H12Cl2", "space_group": "P-6", "property": "second-order optical susceptibility", "method": {"name": "r²SCAN perturbation theory to third order, for the electrons at low frequency with the ions held", "program": "The DFT code, with our own scripts for the figures over directions", "known_error": "In our tests on 17 crystals with gaps over 1.5 eV in r²SCAN, a main entry was typically 15% from the one measured with infrared light and at worst 3 times it, in NaNO₂, and small entries were far rougher."}, "notes": ["The response has local fields but no excitons, and keeps r²SCAN's own gap, which is about 4.4 eV on its k-mesh, though a mesh can miss the band edges.", "d is half of χ⁽²⁾, in Voigt's notation with x along a and z along c. Symmetry, and Kleinman's at low frequency, gives the entries that aren't listed, and all change sign in the inverted crystal.", "A powder's d is Kurtz and Perry's root mean square over orientations, which ignores phase matching. The largest d is a size, without its sign.", "Miller's ratio is the powder's d over the cube of the mean linear susceptibility.", "The remaining notes are on the crystal's structure and ground state.", "The gap in r²SCAN is typically 20 to 30% too narrow, by our tests."], "values": {"powder_d_pm_per_V": 0.42, "largest_d_with_pump_and_harmonic_polarised_alike_pm_per_V": 0.61, "light_polarised_for_that_d": "at θ = 90° from z and φ = −11° from x", "d_pm_per_V": {"d11": 0.52, "d22": 0.32}, "refractive_indices_for_light_polarised": {"across c": 1.91, "along c": 1.887}, "miller_ratio_pm_per_V": 0.023}, "structure": {"cell": {"a": 9.962, "c": 3.933}, "sites": [["Sr", "1a", 0, 0, 0], ["Sr", "3j", 0.4123, 0.1077, 0], ["Sr", "3k", 0.1172, 0.7174, 0.5], ["H", "3j", 0.1188, 0.2766, 0], ["H", "3j", 0.4248, 0.3652, 0], ["H", "3k", 0.0489, 0.4396, 0.5], ["H", "3k", 0.2161, 0.113, 0.5], ["Cl", "1c", "1/3", "2/3", 0], ["Cl", "1f", "2/3", "1/3", 0.5]], "relaxed_in": "r²SCAN", "starting_structure": "a calculated one from the Materials Project"}, "ground_state": {"method": "r²SCAN", "program": "dft", "energy_above_hull_meV_per_atom": 0, "magnetic_order": "none"}, "run_times": {"this_property": ["r²SCAN DFPT Raman tensors and χ⁽²⁾ with their ground state (21 atoms, 16 k-points, 20-point k-mesh for the density and further k-points of its own for the field's response): 34 s on 16 vCPUs (AMD EPYC)."]}}